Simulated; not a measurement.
{"defect": "C in place of O", "place": "in the electrode's outer plane at interface 1", "stack": "amorphous HfO₂ between TiN(001) electrodes with 5.2 more O per nm²", "series": ["C in place of O, in a stack of amorphous HfO₂ between TiN(001) electrodes with 5.2 more O per nm², by its depth", "Impurities in place of O at interface 1, in a stack of amorphous HfO₂ between TiN(001) electrodes with 5.2 more O per nm², by the element", "C in place of O at the interface, for amorphous HfO₂ between electrodes, by the electrode"], "model": "The clean cell has 301 atoms and an area of 116 Å², with sides of 10.8 and 10.8 Å. It repeats the electrode and the oxide with no vacuum, so it's a shorted capacitor with two interfaces, whose outer planes of metal are 20.0 Å apart. The electrode is 5 atomic planes of rock-salt TiN(001). It has r²SCAN's lattice. The oxide has 6 O atoms beyond its formula for each interface. So thin a glass lies partly in layers along the electrodes. In r²SCAN this glass's bands lie about 0.3 eV higher in its middle than near its faces, which a charged defect feels, and which the given edges average out. The learned potential PET-MAD melted the oxide and cooled it over 19 ps to its bulk's density, with springs that kept the electrode whole and the layers from mixing. r²SCAN took the lowest of 3 such stacks, tried 14 local disturbances on it (none of the last round lowered it by over 0.06 eV), and relaxed its atoms and period. It is one model, and a real interface has many structures. A barrier comes from a straight line through the oxide's inner potentials, extended towards the metal, though in a glass they can bend. ", "method": "Plane-wave PAW DFT, with waves that fade out about a cutoff of 510 eV and end at 561, a shifted 2×2×1 k-mesh and 0.2 eV of Gaussian smearing, extrapolated to none. The meta-GGA r²SCAN relaxed all the atoms. The screened hybrid HSE06, the meta-GGA LAK and the GGA PBEsol are single points on its structures. Each functional's last run had a search for lower electronic states, and a free spin unless a note says otherwise. A hybrid gives the oxide the widest gap of these, and is the least suited to the metal. The learned potential PET-MAD relaxed 14 starts at this site. r²SCAN relaxed 3 of the resulting forms. Before r²SCAN's lowest form was chosen, another learned potential relaxed 64 distortions of the best so far, and r²SCAN relaxed 3 of the new forms that it gave. The lattice is the clean stack's. Every formation energy includes r²SCAN's step to a 4×4×1 mesh, which is +0.03 eV. The oxide's band edges are its bulk's in the same functional, lined up by the potential at its inner atoms. A glass's lie in the tails of its bands. The cell is neutral, so any charge on the defect comes from the electrodes, whose Fermi level sets it. Every value is for this cell's 8.6 × 10¹³ defects per cm², with no correction to a lone defect. Inside the oxide that density favours smaller charges, lowers a positive defect's levels and raises a negative one's. No value has vibrations or temperature.", "known_errors": "Against 10 measured barriers for electrons, in stacks with stoichiometric interfaces, HSE06 was 1.34 eV off on average (42% of their size), mostly too low. That failed our check, as it did no better between like cases than predicting no change. Against 8 measured barriers for electrons, in stacks with oxidised interfaces, HSE06 was 0.80 eV off on average (25% of their size), mostly too low. That failed our check, as it did no better between like cases than predicting no change. A defect's shift of the barrier had the measured sign in 9 of 9 cases in HSE06, as a median over sites, though 7 of those medians were under 0.1 eV. No formation energy or size of a shift was checked. Where this model's barriers differ from a real gate's, a defect inside the oxide can take another charge there, and its energy differs by about its charge times that. In r²SCAN, doubling the cell's area (at one k-point) lowered the formation energies of charged defects inside the oxide by 0.07 to 0.21 eV in HfO₂ (four cases, averaging 3.5% of their mean size) and by 0.4 to 0.5 eV in SiO₂ (three, 23%). It moved two in amorphous Al₂O₃ by −0.1 and +0.7 eV, the second of which had rebuilt the small cell's glass, and two at an interface by up to 0.06 eV. A harder search, from other random starts, agreed within 0.02 eV in 22 of 23 sampled cases, and lowered one O vacancy in a glass by 1.4 eV (23%). Both used only PET-MAD. Further starts from another learned potential lowered 5 of 50 cases by over 0.1 eV, by a median of 0.4 eV (19%) and up to 4.8, and the method says whether this case had those. No search annealed, so a lower form can still be missed, above all in a glass.", "notes": ["In r²SCAN the bonding also changed over 5 Å from the defect (Hf266–O268), which is particular to this model, and the bands' shifts include that dipole."], "conventions": "A formation energy exchanges atoms with graphite and O₂ molecules. A solid element has its r²SCAN structure and no spin. Edges and peaks count from the Fermi level, and the near atoms' places from the defect, with z rising through the oxide from interface 1 to 2. The barrier runs from the Fermi level to the oxide's conduction edge. The bands' shift fades towards a far electrode because the two are shorted. The barrier's shift follows that of the bands back to the nearer interface, and a positive one raises the electrode's effective work function.", "the_site_in_the_clean_stack_in_r²SCAN": [{"atom": "O287", "bonds_angstrom": ["Ti 1.73", "Hf 2.22"], "bader_charge": -1.1}], "agreement_of_the_functionals": {"formation_energy": "the same sign in all, with a spread of 0.73 eV, or 13% of its mean size", "shift_of_the_barrier": "the same sign in all, with a spread of 0.03 eV, or 22% of its mean size"}, "relaxed_structure": {"r²SCAN": {"bonds_angstrom": {"C302": {"N122": 1.37, "Ti102": 2.07, "Ti116": 2.14, "Ti125": 2.23, "Ti126": 2.24}}, "new_bonds_between_host_atoms_angstrom": {"Hf266–O268": 2.63}, "broken_bonds_angstrom": {"Ti102–N122": 3.33, "N122–Ti126": 3.08, "O188–Hf199": 2.94}, "largest_move_of_a_host_atom_angstrom": {"within 5 Å": 1.53, "beyond": 0.31}, "near_atoms_angstrom": {"C302": [0.0, 0.0, 0.0], "N122": [-0.13, -0.7, 1.17], "Ti102": [-0.03, 0.03, -2.07], "Ti116": [-2.07, -0.44, 0.29], "Ti129": [0.38, -2.12, -0.13], "Ti125": [2.19, 0.43, 0.12], "Ti126": [-0.48, 2.19, 0.14], "O265": [-0.19, 1.98, 1.94], "O188": [2.04, 0.62, 1.87], "N121": [2.49, -1.67, -0.12], "N106": [-2.49, 1.69, -0.1], "N111": [-1.69, -2.5, -0.22], "N92": [-0.43, 2.08, -2.17], "N99": [0.4, -2.05, -2.2], "N114": [1.72, 2.5, -0.18], "N91": [2.07, 0.43, -2.19], "N82": [-2.1, -0.39, -2.2]}}}, "other_minima_without_the_electronic_search": {"r²SCAN": [{"eV_higher": 0.63, "bonded_to": "one O and one Ti"}, {"eV_higher": 0.76, "bonded_to": "one N, one O and one Ti"}, {"eV_higher": 0.82, "bonded_to": "one Hf, one N and one Ti"}, {"eV_higher": 0.85, "bonded_to": "one Hf, one N, one O and one Ti"}]}, "electrons": {"HSE06": {"bader_charges": {"C302": -0.86, "N122": -1.32, "Ti102": 1.92, "Ti129": 1.97, "Ti125": 2.11, "Ti126": 2.1}, "their_changes_from_the_clean_stack": {"N122": 0.38, "Ti102": -0.06, "Ti116": -0.06, "Ti129": -0.14, "Ti125": -0.02, "Ti126": -0.02}, "spin_on_the_near_atoms_muB": 0.0, "shift_of_the_oxide's_bands_eV_by_distance_from_that_interface": {"4 Å": -0.1, "7 Å": -0.1, "10 Å": -0.09, "13 Å": -0.07, "16 Å": -0.04}}, "LAK": {"bader_charges": {"C302": -0.86, "N122": -1.37, "Ti102": 1.94, "Ti129": 1.98, "Ti125": 2.11, "Ti126": 2.1}, "their_changes_from_the_clean_stack": {"N122": 0.34, "Ti102": -0.05, "Ti116": -0.06, "Ti129": -0.12, "Ti125": -0.02, "Ti126": -0.02}, "spin_on_the_near_atoms_muB": 0.0, "shift_of_the_oxide's_bands_eV_by_distance_from_that_interface": {"4 Å": -0.09, "7 Å": -0.1, "10 Å": -0.08, "13 Å": -0.07, "16 Å": -0.04}}, "r²SCAN": {"bader_charges": {"C302": -0.82, "N122": -1.31, "Ti102": 1.87, "Ti116": 2.0, "Ti129": 1.91, "Ti125": 2.04, "Ti126": 2.04}, "their_changes_from_the_clean_stack": {"N122": 0.35, "Ti102": -0.05, "Ti116": -0.06, "Ti129": -0.13, "Ti125": -0.02, "Ti126": -0.02}, "spin_on_the_near_atoms_muB": 0.0, "shift_of_the_oxide's_bands_eV_by_distance_from_that_interface": {"4 Å": -0.09, "7 Å": -0.09, "10 Å": -0.08, "13 Å": -0.06, "16 Å": -0.03}}, "PBEsol": {"bader_charges": {"C302": -0.78, "N122": -1.23, "Ti102": 1.76, "Ti116": 1.9, "Ti129": 1.81, "Ti125": 1.93, "Ti126": 1.93}, "their_changes_from_the_clean_stack": {"N122": 0.35, "Ti102": -0.06, "Ti116": -0.05, "Ti129": -0.13, "Ti125": -0.02, "Ti126": -0.03}, "spin_on_the_near_atoms_muB": 0.0, "shift_of_the_oxide's_bands_eV_by_distance_from_that_interface": {"4 Å": -0.08, "7 Å": -0.08, "10 Å": -0.07, "13 Å": -0.06, "16 Å": -0.03}}}, "run_times": ["search of the defect's forms with the learned potential PET-MAD (301 atoms): 313 s on 16 vCPUs (AMD EPYC).", "relaxation with r²SCAN, 8 runs (301 atoms): 154 to 1,543 s each on 16 vCPUs (AMD EPYC, Intel Xeon).", "single point with r²SCAN, 4 runs (301 atoms): 286 to 1,537 s each on 32 vCPUs (AMD EPYC, Intel Xeon).", "relaxations with a learned potential, and not DFT (301 atoms): 14 s on one shared H100.", "single point with HSE06, 2 runs (301 atoms): 254 to 261 s each on one H200.", "single point with LAK, 2 runs (301 atoms): 704 to 1,245 s each on 32 vCPUs (AMD EPYC).", "single point with PBEsol, 2 runs (301 atoms): 631 to 940 s each on 32 vCPUs (AMD EPYC)."]}